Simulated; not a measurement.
{"step": "Ti(CH3)Cl2* → Ti(CH3)Cl* + Cl*", "face": "C54-TiSi₂(131)", "about": "Part of a network of reactions for the thermal atomic layer deposition of TiSi2 on itself. The slab was cut from the crystal at rev-vdW-DF2's lattice (a = 4.805, b = 8.267, c = 8.541 Å), and is 7.5 Å thick, with its lowest 50% of atoms held and Si and Ti outermost. In rev-vdW-DF2 its surface energy is 10% above that of the lowest face that was tried, (111), at chemical potentials midway between those of the film's equilibria with its two neighbouring solids. In rev-vdW-DF2's tests of this slab with Cl, CO and an adatom, a finer k-mesh than the energies' moved an energy of adsorption by up to 0.01 eV (0.8%), a wider cell (where the site was the same) by 0.008 eV (0.5%), and more held layers by 0.01 eV (0.7%), where the percentages are of those energies' mean size. By rev-vdW-DF2's static energies this ending would take up more Si even at the film's Si-poor limit, so a lone fragment here binds to a face that would probably be partly covered. The film is taken to be this form of the crystal, though it may grow in another, or be amorphous.", "method": "Plane-wave PAW DFT in our DFT code. rev-vdW-DF2 made the structures and vibrations, from starts that learned potentials proposed, and r²SCAN+rVV10, optB88-vdW and RPBE are single points on those structures. optB88-vdW is close kin to rev-vdW-DF2, so their agreement shows little, and RPBE has no dispersion, so it binds large fragments too weakly. A star marks what is adsorbed. Each fragment is alone in its cell on a clean face, where a film that grows is crowded and rough. Energies are electronic, with no zero-point energy unless they say so. The slab is Ti24Si48, with its lowest 36 atoms held, in a cell of 1.11 nm² by 25 Å, with a dipole correction. Its k-mesh is 2×2 shifted for structures and 3×3 shifted for energies, which are extrapolated from a Gaussian smearing of 0.2 eV. Each energy had a search for lower electronic states. rev-vdW-DF2's also tested for a magnet, and the other methods have spin only where it found one. Wavenumbers are with the slab held still, so by the reduced mass the stretch of a bond to one of its atoms is too low, by up to about half where that atom is much the lighter. Reactants and products are each at their lowest found, and apart, from runs that aren't among those timed here. Atoms count as bonded within 1.22 times the sum of their covalent radii plus 0.1 Å, and hollows of different stacking aren't told apart.", "search": "The learned potential PET-MAD began 18 scans and 40 guesses with the bonds half made, and refined the lowest, which it also tried at 24 other places. Another learned potential climbed from 32 copies of the lowest tops. DFT tried 4 of the lowest paths, and a lower one may exist. Moves between sites and conformers are taken to be faster than the step. One calculator jumped between all these structures, which is the likely cause of any warning on its trajectory's energy.", "known_errors": ["Against 15 barriers of small molecules on Ru, Rh, Ir and NiAl, derived from measurements (three are those of functionals that match molecular beams, one of them RPBE), the mean absolute error was 0.41 eV (46% of the mean size) in rev-vdW-DF2, 0.50 (55%) in r²SCAN+rVV10, 0.35 (39%) in optB88-vdW and 0.16 (18%) in RPBE. On average rev-vdW-DF2 put the 7 from the gas 0.56 eV (77%) too low, the 5 splittings on the surface 0.29 eV (31%) too low and the 3 recombinations 0.28 eV (22%) too high. In rev-vdW-DF2, 29 differences between them of over 0.2 eV (0.87 on average) were 58% off, and 86% had the right sign. So rev-vdW-DF2 missed our pass mark (0.2 eV and 25%, with differences under 50% off and 85% right in sign). RPBE met it. Trends between faces are barely tested. No measured case had a halogen, a precursor or a large ligand, or was on Mo or a silicide.", "In all 26 whole reactions that were checked against tabulated enthalpies (of metal halides, carbonyls and RuO₄), all four methods put the way from the gaseous precursor to the film too far uphill, by a mean 1.6 to 1.9 eV a molecule (47% to 57% of the mean size). Their spread doesn't show this error, and how it's shared among the steps is unknown.", "A random 162 steps were searched again on PET-MAD alone, about three times as hard and from another seed. In rev-vdW-DF2 its top was over 0.1 eV lower (about 14% of a typical barrier) in 24, and that much higher in 11. Only 10 of the lower ones were converged saddles that lead to the products, and those were at most 0.5 eV lower.", "As a test of the program alone, VASP made r²SCAN+rVV10 single points on the same structures for 1099 steps of smaller fragments without spin. Its barriers differed from our DFT code's by a mean 0.004 eV (0.6% of their mean size), and by at most 0.03."], "outcome": "The top is a saddle that was converged on DFT's forces, with a negative curvature along its mode. DFT relaxations from its two sides gave the structures before and after it. Those could stop at 0.05 eV/Å, so either may be a shelf and no true minimum.", "top_above_the_reactants_eV": {"rev-vdW-DF2": 0.77, "r²SCAN+rVV10": 0.88, "optB88-vdW": 0.83, "RPBE": 0.93, "range": "0.16 eV, 19% of their mean size (0.11 eV without RPBE)"}, "reaction_energy_eV": {"rev-vdW-DF2": -0.13, "r²SCAN+rVV10": -0.07, "optB88-vdW": -0.13, "RPBE": -0.11, "range": "0.06 eV, 55% of their mean size (0.06 eV without RPBE)", "signs": "agree"}, "rates": {"about": "By transition-state theory, at kT/h over the highest in free energy of the top and the two sides, with no tunnelling, diffusion or count of equivalent paths. Where two fragments meet, a constant is per site, and is to be multiplied by both coverages. The adsorbate's atoms vibrate harmonically on a rigid slab, with imaginary modes and those under 50 cm⁻¹ raised to that, which understates the entropy of what is loosely bound.", "°C": [200, 300, 400], "forward": {"rev-vdW-DF2_zero_point_change_to_the_top_eV": -0.01, "rev-vdW-DF2_prefactor_over_the_top_at_300_°C_per_s": "1.6e+12", "log10_rate_constant_per_s": {"rev-vdW-DF2": [4.2, 5.6, 6.6], "r²SCAN+rVV10": [2.9, 4.6, 5.7], "optB88-vdW": [3.5, 5.0, 6.1], "RPBE": [2.4, 4.1, 5.3], "range": [1.8, 1.5, 1.3], "range_without_RPBE": [1.3, 1.0, 0.9]}}, "backward": {"rev-vdW-DF2_zero_point_change_to_the_top_eV": -0.01, "rev-vdW-DF2_prefactor_over_the_top_at_300_°C_per_s": "2.3e+12", "log10_rate_constant_per_s": {"rev-vdW-DF2": [2.8, 4.5, 5.7], "r²SCAN+rVV10": [2.3, 4.1, 5.3], "optB88-vdW": [2.3, 4.0, 5.3], "RPBE": [1.3, 3.2, 4.6], "range": [1.5, 1.3, 1.1], "range_without_RPBE": [0.5, 0.5, 0.4]}}}, "in_rev-vdW-DF2": {"apart": {"Ti(CH3)Cl2*": "Ti to 3 Si and 2 Ti; Cl to 1 Ti (×2)", "Ti(CH3)Cl*": "Ti to 3 Si and 2 Ti; C to 1 Ti; Cl to 1 Ti", "Cl*": "Cl to 1 Ti"}, "along_the_path": {"before": {"eV_against_the_top_on_the_structures_mesh": -0.76, "parting_Ti1–Cl6_Å": 2.24, "bonded": "Ti to 3 Si and 2 Ti; C to 1 Ti; H to 1 Ti; Cl to 1 Ti"}, "top": {"eV_against_the_top_on_the_structures_mesh": 0.0, "parting_Ti1–Cl6_Å": 3.36, "bonded": "Ti to 3 Si and 2 Ti; C to 1 Ti; Cl to 1 Si and 1 Ti; Cl to 1 Ti"}, "after": {"eV_against_the_top_on_the_structures_mesh": -0.67, "parting_Ti1–Cl6_Å": 5.88, "bonded": "Ti to 3 Si and 2 Ti; C to 1 Ti; Cl to 2 Ti; Cl to 1 Ti"}}, "at_the_top": {"bonds_to_the_slab_Å": {"Ti1–Si(s)": [2.54, 2.58, 2.69], "Ti1–Ti(s)": [2.91, 3.06], "C2–Ti(s)": [2.31], "Cl6–Ti(s)": [2.58], "Cl6–Si(s)": [2.71], "Cl7–Ti(s)": [2.45]}, "own_bonds_Å": {"Ti1–C2": 2.16, "C2–H3": 1.11, "C2–H4": 1.11, "C2–H5": 1.12, "Ti1–Cl7": 2.37}, "bader_charge_e": -0.5, "bader_charges_e": {"Ti1": 1.38, "C2": -0.59, "H3": 0.01, "H4": 0.03, "H5": 0.0, "Cl6": -0.67, "Cl7": -0.67}, "work_function_eV": {"clean": 4.38, "with_it": 4.35}, "d_band_centre_of_the_bonded_atoms_when_clean_eV": 1.04, "largest_move_of_a_slab_atom_Å": 0.31, "wavenumbers_cm-1": "71i 73 76 108 136 152 177 182 194 217 289 326 391 510 552 1176 1327 1370 2780 2869 2925", "structure_Å": "Ti1 0.00 0.00 1.51; C2 -1.02 -1.75 2.28; H3 -0.15 -1.96 2.94; H4 -1.77 -1.15 2.83; H5 -1.50 -2.75 2.14; Cl6 -3.02 1.45 1.79; Cl7 2.07 0.70 2.45; Si(s) 1.04 -1.06 -0.59; Si(s) -1.61 0.11 -0.64; Si(s) -0.07 2.04 -0.01; Ti(s) 2.53 0.90 0.05; Ti(s) -1.12 -2.24 0.03; Ti(s) -4.14 1.22 -0.52; Si(s) -2.63 3.22 -0.22"}}, "run_times": ["a search for a fragment's poses with the learned potential PET-MAD (79 atoms): 372 s on 16 vCPUs (AMD EPYC).", "a search for a step's saddles with the learned potential PET-MAD (79 atoms): 1,375 s on 16 vCPUs (AMD EPYC).", "rev-vdW-DF2 search for a saddle and its ends in our DFT code, with the learned potential PET-MAD choosing the steps, 2 runs (79 atoms): 693 to 1,350 s each on 16 vCPUs (AMD EPYC, Intel Xeon).", "rev-vdW-DF2 relaxation of a slab in our DFT code (72 atoms): 31 s on 16 vCPUs (AMD EPYC).", "rev-vdW-DF2 single point on a slab in our DFT code, with a search for lower electronic states, 3 runs (72 to 79 atoms): 14 to 344 s each on 16 vCPUs (AMD EPYC).", "r²SCAN+rVV10 single point on a slab in our DFT code, with a search for lower electronic states, 2 runs (72 to 79 atoms): 104 to 229 s each on 16 vCPUs (AMD EPYC, Intel Xeon).", "optB88-vdW single point on a slab in our DFT code, with a search for lower electronic states, 2 runs (72 to 79 atoms): 31 to 109 s each on 16 vCPUs (AMD EPYC, Intel Xeon).", "RPBE single point on a slab in our DFT code, with a search for lower electronic states, 2 runs (72 to 79 atoms): 25 to 40 s each on 16 vCPUs (AMD EPYC, Intel Xeon).", "searches for saddles and their ends with a learned potential, and not DFT (79 atoms): 9 s on one shared H100.", "rev-vdW-DF2 force constants of an adsorbate by finite differences in our DFT code, 2 runs (79 atoms): 280 to 345 s each on 16 vCPUs (AMD EPYC, Intel Xeon)."]}